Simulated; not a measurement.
{"title": "HF splitting its H–F bond, from starts over GeF₃ and O, on bare rutile GeO₂(110) (after 3 HF)", "sort": "a cation's further halogenation", "process": "chemical etching, by neutral molecules or atoms in a vacuum, with no ions, light or solvent", "equation": "*GeF₃ + HF(g) → *GeF₃–F + H (on 1 O)", "notation": "A star marks an atom that is bound to the rest of the solid, a dot a dangling bond, and (g) one molecule or atom in the gas. A cation is written with every halogen that touches it, shared ones included, and without its other anions, so that isn't its valence.", "surface": "bare rutile GeO₂(110). The surface had already been through *Ge + *O + HF(g) → *Ge–F + *O–H. Then came *GeF + *O + HF(g) → *GeF–F + *O–H. Then came *GeF₂ + *O + HF(g) → *GeF₂–F + *O–H. Each earlier step gave the lowest such product that a search found, whatever its barrier.", "molecules": ["HF, hydrogen fluoride"], "series": [{"series": "A molecule parts over two of the surface's atoms (the etchant: HF; the proton's relay: none; the earlier steps: 3 × HF on one cation; the atoms to which its halves are drawn: a cation and O)", "what_changes": "the surface and its site", "here": "bare rutile GeO₂(110); Ge and O"}, {"series": "A molecule parts over two of the surface's atoms (the etchant: HF; the proton's relay: none; the surface: bare rutile GeO₂(110); the atoms to which its halves are drawn: Ge and O; the earlier steps' gas: HF)", "what_changes": "the number of earlier steps on that atom", "here": "3"}, {"series": "A molecule parts over two of the surface's atoms (the etchant: HX; the proton's relay: none; the surface: bare rutile GeO₂(110); the earlier steps: 3 × HX on one Ge; the atoms to which its halves are drawn: Ge and O)", "what_changes": "the halogen X", "here": "F"}], "method": {"slab": "The slab was cut from the bulk crystal, with 4 trilayers, of which the lowest 2 are held. Its back is bare and relaxed. For this record DFT relaxed all but the 72 held atoms of the slab's 150 (Ge₄₈H₃O₉₆F₃), in a periodic cell of 10.62 by 10.62 Å at 72° (1.07 nm²) that is 27.5 Å high. The cell's sides and the held atoms' places were set beforehand, with our DFT code, another plane-wave PAW code.", "dft": "Plane-wave PAW DFT in VASP 6.6.1, with a cutoff of 500 eV, the Γ point alone, Gaussian smearing of 0.01 eV and a dipole correction. Each gas is one molecule in a box, at the same cutoff. The PAW datasets are VASP's F_GW_new, Ge_d, H_GW and O_GW_new, whose projectors are applied in real space on slabs. Structures were converged on r²SCAN+rVV10's own forces, to 0.03 eV/Å unless a doubt says otherwise, by our optimiser, in which a learned potential only chooses the next point. Each energy is then a single point from a fresh start, with its total moment held at a whole number. Where a closed shell on a slab had orbitals that polarise easily, or a narrow gap, a start with opposed moments was tried too, and a triplet if that won, if the gap was narrow or, in r²SCAN+rVV10, if one atom had filled and empty levels close together. A molecule with a small gap was tried at other total moments. Other methods began from r²SCAN+rVV10's moments, and on a slab kept an open shell's total. The lowest state is given, and that search can miss a lower one. The values in HSE06-D3(BJ), rev-vdW-DF2 and RPBE are such single points on r²SCAN+rVV10's structures, and not those methods' own minima or saddles. RPBE has no dispersion term, so can put a state that dispersion binds, as it does a large adsorbed molecule, far too high. Short launches in RPBE start each run, seed its spins, and print the charges of r²SCAN+rVV10's orbitals, which they then hold still. Their energies and forces, of which VASP can warn, aren't used. HSE06's exact exchange is on VASP's coarser grid (PRECFOCK = Fast), which by an estimate puts about 1% of such cases off by 0.02 to 0.05 eV, or over 10% of a small value.", "search": "Paths were searched with the potential PET-MAD (PET-MAD-S 1.6, learned from r²SCAN without spin), with D3(BJ) added. From 4 choices of reacting atoms it relaxed 96 poses with the bonds half made, tried to climb from 9 of them to saddles, and drove the bonds from 10 other starts, and found 10 paths, repeats included. The choices were of these sorts: over two bonded atoms; over two atoms that aren't bonded. 6 of the lowest paths were then tried in DFT. The record gives one that runs downhill from the gas if there is one, and otherwise the lowest, preferring those without side reactions. A lower path, or another reaction altogether, may exist. Any barrier between the gas and the path's start wasn't searched for in DFT. Beside those counts, a second search from 28 new starts, with another learned potential, offered DFT two further paths.", "zero_point_terms": "They are harmonic, from the vibrations of 12 atoms at and around the reacting bonds, with all the others held. DFT's are from central differences of 0.03 Å, which soften the turning of an X–H, so that a free H₂'s or HF's reads up to about 200i cm⁻¹. "}, "known_errors": ["This sort of step hasn't been checked against measurements. Where 17 saddles from the same search were set against experiments, mostly for small molecules on silicon and metals, r²SCAN+rVV10's energy from the gas was off by 0.38 eV on average (70% of their mean size), and too low in 16. These checks, and any counts of repeated searches, are from calculations in our DFT code, another code. The quickest 26 of 28 steps that were searched afresh in both codes had the same sort of outcome, though in one a search found only a part of the path. Their r²SCAN+rVV10 barriers and other energies differed by a mean 0.018 eV (under 2%), and by at most 0.05 eV but for two reaction energies (0.13 and 0.28 eV), whose searches probably found different products. The other 2 weren't compared.", "In a random 44 steps with a whole barrier, a harder search from another seed moved that by a mean 0.04 eV (3%), and lowered no highest saddle by over 0.05 eV, but in two it found only a barrier 0.3 or 0.5 eV (5 or 48%) higher. Of eight with a partial or stray path, it lowered one by 1.05 eV (75% of those barriers' mean). Of 11 with no barrier, it gave a saddle in one. ", "Energies are electronic ones, extrapolated to no smearing, with no zero-point, thermal or entropy terms and no spin–orbit coupling. They hold for this slab and coverage, and the slab's size wasn't varied for this case.", "A surface that earlier steps prepared may not be in its lowest form. "], "doubts": ["Binding on this face changes with the number of layers. On the bare slab, split water is bound about 0.1 eV (7%) more weakly than with five or six."], "reacting_bonds": {"mechanism_searched": "The molecule's F goes to Ge. Its H is drawn towards O, but may end elsewhere.", "site_and_mechanism": "over two atoms that aren't bonded", "bonds_to_form": ["Ge115–F151"], "bonds_to_break": ["F151–H152"], "pairs_that_the_search_drew_together": ["O143–H152"]}, "outcome": "No barrier was found along this path. DFT followed it downhill to the reacted state. It starts 0.59 eV below the reactants apart, with the gas's nearest atom 1.6 Å from one of the surface's. That took a rough scan of the bonds' lengths out of a shallow minimum, which rose by no more than 0.01 eV.", "values": [{"quantity": "barrier from the path's start to its end", "definition": "No saddle was found, in r²SCAN+rVV10. The other methods didn't test that.", "eV": {"r²SCAN+rVV10": 0.0}}, {"quantity": "adsorption energy", "definition": "The energy of the path's start less that of the reactants apart. It's negative where the gas binds, before it reacts. Only places near the reacting sites were searched.", "eV": {"r²SCAN+rVV10": -0.59, "HSE06-D3(BJ)": -0.47, "rev-vdW-DF2": -0.45, "RPBE": -0.04}, "agreement": "The slab's 3 methods with dispersion agree on the sign, and span 0.14 eV, or 24% of r²SCAN+rVV10's value. RPBE, without dispersion, has the same sign as r²SCAN+rVV10.", "zero_point_term_to_add_eV": {"r²SCAN+rVV10": 0.08}}, {"quantity": "reaction energy", "definition": "The energy of the path's end less that of the reactants apart. It's negative where the step releases energy. The product is the minimum in which this path ends, and may not be the lowest.", "eV": {"r²SCAN+rVV10": -1.38, "HSE06-D3(BJ)": -1.12, "rev-vdW-DF2": -1.06, "RPBE": -0.44}, "agreement": "The slab's 3 methods with dispersion agree on the sign, and span 0.32 eV, or 23% of r²SCAN+rVV10's value. RPBE, without dispersion, has the same sign as r²SCAN+rVV10.", "zero_point_term_to_add_eV": {"r²SCAN+rVV10": 0.13}}], "notes": ["A separate search over sites and conformers found no product of this equation alone that lies more than 0.05 eV below this path's."], "states": {"about": "All of these are r²SCAN+rVV10's, unless a key names another method. An atom's number is its place in the cell, and a bonded neighbour is any atom within about 1.3 times the sum of the covalent radii, which at a saddle can be a mere contact. Energies count from the surface before the step, with any arriving gas far away. Stiff vibrations are the harmonic ones above 1300 cm⁻¹, of the atoms around the reacting bonds alone. A slab's gap and edges are those of the whole thin slab at its k-points, surface states and underside included, so they aren't the material's own. Where a molecule has no bound empty level, its LUMO is a state of its box. The dipole is the whole cell's, and is positive where its positive end is on top. Bader's charges are from VASP's smooth valence density, in basins that critic2 found, and in tests lay up to 0.23 e from those of our DFT code (about 6% of Si's, and 10% of H's). ", "in_order": [{"state": "the surface before the step", "is": "a minimum", "bonded_neighbours_Å": {"Ge115": "F145 1.73, F149 1.74, F147 1.76, O133 1.85, O127 1.93", "O143": "Ge124 1.79, Ge125 1.79"}, "bader_charges_e": {"Ge115": 2.63, "O143": -1.21}, "gap_eV": {"r²SCAN+rVV10": 2.25, "HSE06-D3(BJ)": 3.49}, "band_edges_from_the_vacuum_eV": {"r²SCAN+rVV10": {"highest_filled": -7.86, "lowest_empty": -5.61}, "HSE06-D3(BJ)": {"highest_filled": -8.76, "lowest_empty": -5.27}}, "dipole_e_Å": 0.22}, {"state": "the arriving gas", "is": "a molecule of HF", "lengths_Å": {"F151–H152": 0.92}, "stiff_vibrations_per_cm": [4055], "bonded_neighbours_Å": {"F151": "H152 0.92", "H152": "F151 0.92"}, "bader_charges_e": {"F151": -0.77, "H152": 0.77}, "homo_lumo_gap_eV": {"r²SCAN+rVV10": 9.72, "HSE06-D3(BJ)": 10.73}}, {"state": "the path's start", "is": "a minimum", "energy_eV": -0.59, "lengths_Å": {"Ge115–F151": 2.98, "F151–H152": 0.97, "O143–H152": 1.55}, "stiff_vibrations_per_cm": [3081], "bonded_neighbours_Å": {"Ge115": "F149 1.72, F145 1.75, F147 1.76, O133 1.85, O127 1.96", "O143": "Ge125 1.81, Ge124 1.82", "F151": "H152 0.97", "H152": "F151 0.97"}, "bader_charges_e": {"Ge115": 2.64, "O143": -1.25, "F151": -0.81, "H152": 0.77, "sum over the atoms from the gas": -0.04}, "gap_eV": {"r²SCAN+rVV10": 2.26, "HSE06-D3(BJ)": 3.5}, "dipole_e_Å": 0.07}, {"state": "the path's end", "is": "a minimum", "energy_eV": -1.38, "lengths_Å": {"Ge115–F151": 1.79, "F151–H152": 1.92, "O143–H152": 0.98}, "stiff_vibrations_per_cm": [3529], "bonded_neighbours_Å": {"Ge115": "F149 1.74, F147 1.75, F151 1.79, F145 1.87, O127 2.00, O133 2.03", "O143": "H152 0.98, Ge124 1.92, Ge125 1.93", "F151": "Ge115 1.79", "H152": "O143 0.98"}, "bader_charges_e": {"Ge115": 2.68, "O143": -1.28, "F151": -0.74, "H152": 0.69, "sum over the atoms from the gas": -0.05}, "gap_eV": {"r²SCAN+rVV10": 2.27, "HSE06-D3(BJ)": 3.51}, "dipole_e_Å": 0.18, "other_bonds_since_the_reactants": "Ge116–F145 formed"}]}, "structures": {"about": "Positions in Å of the reacting groups and the atoms that hold them, with the vacuum along +z. The minima and saddles are r²SCAN+rVV10's. The slab is periodic in its plane, so two bonded atoms may be printed a cell apart.", "the path's start": "Ge115 9.71 3.05 18.41; Ge124 8.21 5.89 16.78; Ge125 10.49 7.57 16.88; O127 9.36 4.35 16.98; O133 10.74 2.47 16.98; O143 9.27 6.78 17.96; F145 10.94 4.18 18.93; F147 10.14 1.79 19.55; F149 8.08 3.00 18.95; F151 8.74 5.42 19.95; H152 9.11 6.05 19.32", "the path's end": "Ge115 9.70 3.28 18.59; Ge124 8.18 5.85 16.75; Ge125 10.54 7.59 16.79; O127 9.35 4.42 16.99; O133 10.68 2.49 17.00; O143 9.27 6.81 18.01; F145 11.28 4.27 18.56; F147 10.38 2.07 19.66; F149 8.11 2.58 18.68; F151 9.13 4.60 19.65; H152 9.59 6.23 18.73"}, "run_times": ["search for the lowest product with the learned potential PET-MAD and D3(BJ), 4 runs (146 to 152 atoms): 305 to 874 s each on 16 vCPUs (AMD EPYC, Intel Xeon).", "r²SCAN+rVV10 relaxation in VASP, with the learned potential PET-MAD choosing the steps, 15 runs (144 to 152 atoms): 652 to 4,908 s each on 32 vCPUs (AMD EPYC, Intel Xeon).", "r²SCAN+rVV10 single point in VASP, after a rough start in RPBE, 17 runs (144 to 152 atoms): 460 to 892 s each on 32 vCPUs (AMD EPYC, Intel Xeon).", "r²SCAN+rVV10 relaxation of a molecule in VASP, with the learned potential PET-MAD choosing the steps (2 atoms): 112 s on 8 vCPUs (AMD EPYC).", "r²SCAN+rVV10 single point of a molecule in VASP, after a rough start in RPBE (2 atoms): 94 s on 8 vCPUs (AMD EPYC).", "relaxations with the learned potential PET-MAD and D3(BJ) (150 atoms): 498 s on 8 vCPUs (AMD EPYC).", "search for the step's paths with the learned potential PET-MAD and D3(BJ) (152 atoms): 3,933 s on 16 vCPUs (AMD EPYC).", "starts for a second search with the learned potential PET-MAD and D3(BJ) (152 atoms): 438 s on 8 vCPUs (AMD EPYC).", "searches for saddles and their ends with a learned potential, and not DFT (152 atoms): 75 s on one shared H100.", "single points on a second search's paths with the learned potential PET-MAD and D3(BJ) (152 atoms): 131 s on 4 vCPUs (AMD EPYC).", "r²SCAN+rVV10 search for saddles and their ends in VASP, with the learned potential PET-MAD choosing the steps (152 atoms): 15,039 s on 32 vCPUs (Intel Xeon).", "rev-vdW-DF2 single point of a molecule in VASP, after a rough start in RPBE (2 atoms): 34 s on 8 vCPUs (AMD EPYC).", "RPBE single point of a molecule in VASP, after a rough start in RPBE (2 atoms): 20 s on 8 vCPUs (AMD EPYC).", "HSE06-D3(BJ) single point of a molecule in VASP, after a rough start in RPBE (2 atoms): 30 s on 8 vCPUs (AMD EPYC).", "rev-vdW-DF2 single point in VASP, after a rough start in RPBE, 3 runs (150 to 152 atoms): 695 to 798 s each on 16 vCPUs (AMD EPYC, Intel Xeon).", "RPBE single point in VASP, after a rough start in RPBE, 3 runs (150 to 152 atoms): 584 to 626 s each on 16 vCPUs (AMD EPYC).", "HSE06-D3(BJ) single point in VASP, after a rough start in RPBE, 3 runs (150 to 152 atoms): 1,122 to 1,631 s each on 32 vCPUs (AMD EPYC).", "r²SCAN+rVV10 force constants by finite differences in VASP, 3 runs (150 to 152 atoms): 12,175 to 45,245 s each on 32 vCPUs (AMD EPYC).", "r²SCAN+rVV10 force constants by finite differences in VASP (2 atoms): 263 s on 8 vCPUs (AMD EPYC)."]}